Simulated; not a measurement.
{"formula": "Mg3Cu2Ga9", "space_group": "Immm", "property": "plasma frequency and Fermi velocity", "method": {"name": "r²SCAN", "program": "The DFT code and BoltzTraP2 26.3.1", "known_error": "In our tests on 28 metals, its plasma frequencies missed the measured ones by 13% in the median and were mostly too high, most of all in the magnets Fe and FeSn, at 1.7 and 2.6 times the measured."}, "notes": ["BoltzTraP2 interpolated the bands from 1031 irreducible k-points. The sums over the Fermi surface are at 300 K, without spin–orbit coupling. The plasma frequency is Drude's, unscreened. All electrons are taken to have one mean free path λ, which isn't calculated. Correlations that make electrons heavier are left out."], "structure": {"cell": {"a": 4.056, "b": 9.829, "c": 11.807}, "sites": [["Mg", "2a", 0, 0, 0], ["Mg", "4i", 0, 0, 0.3087], ["Cu", "4h", 0, 0.1869, 0.5], ["Ga", "2d", 0.5, 0, 0.5], ["Ga", "8l", 0, 0.2888, 0.1372], ["Ga", "8l", 0, 0.3719, 0.3479]], "relaxed_in": "r²SCAN", "starting_structure": "a calculated one from the Alexandria database"}, "values": {"plasma_frequency_eV": 5.98, "rms_fermi_velocity_1e5_m_per_s": 9.39, "resistivity_times_mean_free_path_1e-16_ohm_m2": 13.6, "lowest_plasma_frequency_eV": 5.23, "highest_plasma_frequency_eV": 6.73, "resistivity_times_mean_free_path_along_best_axis_1e-16_ohm_m2": 11.0, "resistivity_times_mean_free_path_along_worst_axis_1e-16_ohm_m2": 17.6}, "ground_state": {"method": "r²SCAN", "program": "dft", "energy_above_hull_meV_per_atom": 48, "magnetic_order": "none"}, "notes_on_the_results": {"notes": ["The plasma frequency is 6.73 eV along a, 5.89 along b and 5.23 along c, with a root mean square of 5.98. On their own k-mesh, these sums have 0.26 states per eV and atom at the Fermi level.", "The resistivity times λ is 11.0 × 10⁻¹⁶ Ω m² along a, 13.7 along b and 17.6 along c, with a harmonic mean of 13.6."]}, "run_times": {"this_property": ["r²SCAN single point with band energies, 7 runs (14 atoms, 192 k-points): from 10 s (bands at 64 k-points) to 40 s (bands at 1,031 k-points) on 16 vCPUs (AMD EPYC), summing to 3.0 min.", "BoltzTraP2, band interpolation and Boltzmann transport, 4 runs (14 atoms): from 9 s (7 bands, 64 irreducible k-points) to 24 s (9 bands, 1,031 irreducible k-points) on 4 vCPUs (AMD EPYC), summing to 65 s.", "Together these used 52 vCPU-minutes."]}}